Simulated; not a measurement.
{"formula": "C6H15Cl3N3Sc", "space_group": "P2_1/m", "property": "refractive index and optical absorption", "method": {"name": "r²SCAN+rVV10 by independent particles, moved to HSE06's gap, without excitons, local fields, phonons or spin–orbit coupling", "program": "dft", "known_error": "In our tests on three crystals of molecules or rare-gas atoms the refractive index was 6 to 9% too high, partly because their relaxed cells are denser than the measured ones."}, "notes": ["The onsets rest on HSE06's gap, which is too narrow in such crystals, and leave out excitons, which lower a real edge and so take back much of that error, or reverse it. In our two tests, that gap lay 0.3 and 0.4 eV above the measured edge of absorption.", "Coordinates of k are in the reciprocal axes of the conventional cell.", "The remaining notes are on the crystal's structure and ground state.", "In a crystal of molecules, the gap in r²SCAN+rVV10 was typically 35 to 45% narrower than by G₀W₀ in our tests."], "structure": {"cell": {"a": 7.365, "b": 11.963, "c": 7.981, "beta": 119.34}, "sites": [["N", "2e", 0.2187, 0.25, 0.4902], ["N", "4f", 0.4811, 0.1533, 0.7442], ["H", "2e", 0.0876, 0.25, 0.1873], ["H", "2e", 0.7143, 0.25, 0.723], ["H", "2e", 0.7231, 0.25, 0.9518], ["H", "4f", 0.0545, 0.6758, 0.7193], ["H", "4f", 0.2494, 0.076, 0.4956], ["H", "4f", 0.3309, 0.5545, 0.0165], ["H", "4f", 0.3011, 0.5264, 0.2198], ["H", "4f", 0.4414, 0.1493, 0.4597], ["H", "4f", 0.4703, 0.5183, 0.7849], ["Sc", "2e", 0.2346, 0.25, 0.7909], ["C", "2e", 0.0388, 0.25, 0.2969], ["C", "2e", 0.6213, 0.25, 0.7968], ["C", "4f", 0.3491, 0.1496, 0.5347], ["C", "4f", 0.4135, 0.5477, 0.1727], ["Cl", "2e", 0.4572, 0.25, 0.1314], ["Cl", "4f", 0.0149, 0.0904, 0.7132]], "relaxed_in": "r²SCAN+rVV10", "starting_structure": "a measured one from the Crystallography Open Database"}, "values": {"refractive_index_at_long_wavelengths": 1.62, "electronic_permittivity": 2.61, "refractive_index_at_589_nm": 1.64, "refractive_index_at_589_nm_by_polarisation": {"at 27° from c": 1.61, "at 57° from a": 1.65, "along b": 1.65}, "birefringence_at_long_wavelengths": 0.032, "birefringence_at_589_nm": 0.034, "abbe_number": 47, "onset_of_direct_absorption_at_1_per_μm_eV": 6.09, "onset_above_band_gap_eV": 0.07, "onset_of_direct_absorption_at_10_per_μm_eV": 6.34, "direct_absorption_at_589_nm_per_μm": 0, "efficiency_of_an_ideal_solar_cell_0.5_μm_thick_by_direct_absorption_percent": 0.0}, "ground_state": {"method": "r²SCAN+rVV10", "program": "dft", "energy_above_hull_meV_per_atom": 160, "magnetic_order": "none"}, "notes_on_the_results": {"notes": ["Every transition is moved up by 1.25 eV, which makes the least direct gap 6.08 eV, as in HSE06. The band gap in HSE06 is 6.02 eV, and without phonons nothing is absorbed between the two.", "The transition across r²SCAN+rVV10's least direct gap, at the zone-boundary point k = (0.5, 0, 0), is forbidden or nearly so: its Kane energy 2|p|²/m is under 0.01 eV. The first transition at that point whose mean Kane energy is 1 eV or more lies 0.58 eV higher.", "Some polarisation reaches 1 per μm at 6.08 eV, and at 6.17 eV all of them do, a spread of 0.08 eV. The first polarisation lies at 53° from c and the last along b, 90° apart.", "Up to 13 eV, the mean ε₂, smoothed by 0.1 eV, has peaks of 1.9 at 6.7 eV, 2.7 at 7.8 eV, 2.5 at 9.3 eV and 2.6 at 12.5 eV."]}, "run_times": {"this_property": ["HSE06 single point with band energies (56 atoms, 12 k-points, bands at 8 k-points): 37 s on 32 vCPUs (AMD EPYC).", "r²SCAN+rVV10 single point with independent-particle optics (56 atoms, 32 k-points, 239 bands, k·p interpolation between the k-points): 47 s on 16 vCPUs (Intel Xeon).", "r²SCAN+rVV10 single point with independent-particle optics (56 atoms, 32 k-points, 1 k-point for the optics, 105 empty bands): 30 s on 16 vCPUs (AMD EPYC).", "Together these used 40 vCPU-minutes."]}}